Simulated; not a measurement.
{"film": "amorphous In–Ga–Zn oxide (In:Ga:Zn = 10:1:1)", "defect": "an oxygen vacancy", "method": "Plane-wave PAW DFT in VASP 6.6.1, with the potentials In_d, Ga_d_GW, Zn, O and H, at 450 eV, in a periodic amorphous cell of about 72 metal atoms, made self-consistent at the one k-point (¼, ¼, ¼). Each run begins with a rough one in PBEsol, which in a charged cell gives a BRMIX warning, as it starts from neutral atoms. Every run is a single point at a structure that r²SCAN relaxed in our DFT code, in a cell that a learned potential had quenched. A defect's structure is a minimum from a search about one site. It needn't be the lowest there, nor its charge the stable one. The cell has one defect for about 100 O, and a uniform background cancels any charge. Its O are matched to the perfect film's by the least movement, which also names any vacant site, and a distance from the defect is from the nearest of that site and its H. r²SCAN and LAK are meta-GGAs, and HSE06 is a screened hybrid. A shift is a core electron's binding energy, as XPS sees it, less its element's mean in the perfect cell. An initial-state shift has no hole, and is that of the depth of r²SCAN's 1s level, for the metals too. A shift with the hole comes from the cost in total energy of taking an electron from one atom's O 1s, In 3d, Ga 2p or Zn 2p shell and out of the cell, while the valence electrons relax, without spin, and the atoms and the other core electrons are held. That cost less the 1s level's depth is set against its mean over eight O, or two atoms of that metal, drawn at random from the perfect cell, and the difference is added to the initial-state shift. A defect's cell is aligned with the perfect one on the levels of the half of the atoms that lie furthest from the defect. The atoms described are any hydroxyl's O, the nearest metal to any H on metal and, where electrons are trapped, the nearby metal or pair of metals whose spheres gain most s electrons in r²SCAN. Beside an H, those must also match the metals that hold the electrons in our DFT code. If that leaves no O or no metal, the most changed one is added, which is that within 4 Å whose 1s level the defect moves most, up or down. In, Ga and Zn count as bonded to O within 2.65, 2.35 and 2.5 Å, and to H within 2.45, 2.2 and 2.25, and H to O within 1.3.", "film's_making": "The film is modelled by 7 cubic, periodic and stoichiometric cells of 177 atoms, with no surface and no hydrogen of their own. A learned potential cooled each from a melt, at 30 K/ps from 1,900 to 700 K, at no pressure. Most compositions were cooled more slowly, but those like this one then tend to crystallise. 1 more of this film's cells was dropped for beginning to crystallise. r²SCAN relaxed the cells to zero pressure, though a cube keeps a shear stress of about 1 GPa, and aged them: it put a vacancy (neutral, and +2) or a proton at each O, or a hydride beside each metal atom, relaxed, undid that and relaxed again, and kept any form that was over 0.04 eV lower with no O–O or metal–metal bond. A wider search can still find lower ones. A sputtered or ALD film isn't made so, and its structure may differ.", "known_errors": "An initial-state shift can have the wrong sign beside a defect: in our first 450 or so defects, r²SCAN's hole added 0.4 to 1.0 eV at a hydroxyl, and took 0.3 to 1.0 eV from a metal with trapped electrons, 0.2 ± 0.1 from a hydride's metal and 0.1 ± 0.2 from an O beside a vacancy. Beside a charged defect that was alone, with no free carriers, the shifts would be roughly 0.2 eV higher for each positive charge and lower for each negative one, which can be 100% of them, and that isn't added. The few drawn atoms leave the zero of the shifts with a hole unsure by about 0.04 eV, or 8% of a shift of 0.5 eV. In five defects' cells, a cutoff of 600 eV or four k-points moved r²SCAN's shifts by at most 0.01 eV, or 2% of their mean size. Between gases, such shifts were within about 5% of those of PySCF with all electrons, though each metal had only two or three gases. No larger cell was tried, and no second code has repeated a film.", "lab_check": "Against hydroxyls' measured O 1s shifts in eight crystalline hydroxides and oxyhydroxides, r²SCAN's were 14% (0.16 eV) off on average, mostly too small, which passes our bar of 25%. LAK's and HSE06's were 12% off. In amorphous InGaZnO₄, ZnGa₂O₄ and ZnAl₂O₄, seven separations of O 1s from a metal's line, less the same in that metal's own oxide, were 92% (0.23 eV) off in r²SCAN, which misses that bar, though the sources themselves scatter by 0.1 to 0.3 eV. The shifts of metal–metal bonds in GaSe and InSe had the right sign and were 33% too small, but are too few for a test. No shift at a vacancy or a hydride was checked.", "series": "XPS shifts: oxygen vacancies in amorphous In–Ga–Zn oxide (In:Ga:Zn = 10:1:1)", "cell": {"name": "cell 3, site 85", "atoms_with_no_defect": "In60 Ga6 Zn6 O105", "side_Å": 13.24, "film's_density_g/cm³": 6.57}, "charge": "+2", "metals_about_the_vacant_site_in_the_perfect_film": "In3", "atoms_within_4_Å_of_the_defect_or_described_below,_by_their_numbers_in_this_cell,_xyz_in_Å": "the vacant site: 0.00 0.00 0.00; O 105: -0.06 -0.72 1.17; In 18: -1.11 1.22 -1.32; In 28: 1.39 0.60 1.73; O 132: -0.06 -0.20 -2.48; In 3: 0.63 -1.93 -1.53; In 5: -2.00 -0.50 2.07; O 175: -2.86 -1.24 0.32; O 152: 1.86 -2.55 0.02; O 118: 0.46 2.41 -2.01; O 88: -1.72 2.69 -0.09; O 94: 0.91 2.63 1.83; O 96: 2.55 -0.94 -1.98; O 79: 3.24 0.14 1.04; In 14: 0.82 -2.81 1.82; O 114: -1.36 -2.58 -1.87; O 171: -2.71 0.31 -2.33; In 41: 1.79 0.70 -3.18", "about_this_form": ["A wider search in r²SCAN has since found a lower form at this site and charge.", "The perfect film here is a lower form of the cell, to which the search for this defect led, though the drawn atoms are the first form's."], "atoms": [{"line": "O 1s of atom 105", "is": "the most changed O within 4 Å", "neighbours_(and_how_many_O_each_metal_has)": "In at 2.03 Å (4 O), In at 2.15 Å (5 O), In at 2.36 Å (6 O)", "from_the_defect_Å": 1.37, "in_the_perfect_film": "In at 2.13 Å (5 O), In at 2.14 Å (5 O), In at 2.16 Å (5 O), In at 2.22 Å (6 O)", "moved_from_there_Å": 1.34, "initial-state_shift_in_r²SCAN_eV": 0.6, "of_which_the_change_from_the_perfect_film_eV": 0.62, "shift_with_the_hole_eV": {"r²SCAN": 0.28, "LAK": 0.32, "HSE06": 0.3}}, {"line": "In 3d of atom 18", "is": "the most changed metal within 4 Å", "neighbours": "O at 2.02, 2.09, 2.10 and 2.11 Å; nearest metal Zn at 3.36 Å", "from_the_defect_Å": 2.11, "in_the_perfect_film": "O at 2.06, 2.07, 2.10, 2.18 and 2.27 Å; nearest metal In at 3.25 Å", "moved_from_there_Å": 0.06, "initial-state_shift_in_r²SCAN_eV": 0.76, "of_which_the_change_from_the_perfect_film_eV": 0.76, "shift_with_the_hole_eV": {"r²SCAN": 0.66, "LAK": 0.65, "HSE06": 0.77}}], "other_atoms_within_4_Å": {"columns": "the atom (and its neighbours), its distance from the defect in Å, its initial-state shift in r²SCAN, and the change in that from the perfect film, in eV", "rows": ["In 28 (4 O, was 5 O) 2.30 0.56 0.31", "O 132 (In4) 2.49 0.52 0.61", "In 3 (5 O, was 6 O) 2.54 0.10 0.20", "In 5 (5 O) 2.92 -0.12 -0.23", "O 175 (In2Zn) 3.13 -0.55 -0.13", "O 152 (In3Zn) 3.16 0.03 -0.08", "O 118 (In4) 3.17 0.05 0.10", "O 88 (In3) 3.20 0.04 0.34", "O 94 (In4) 3.33 0.55 0.11", "O 96 (In4) 3.37 -0.13 0.09", "O 79 (In3Zn) 3.40 0.75 0.08", "In 14 (6 O, was 5 O) 3.45 -0.16 0.40", "O 114 (In3) 3.46 0.07 0.04", "O 171 (In3Zn) 3.58 0.47 -0.08", "In 41 (6 O) 3.71 -0.21 0.15"]}, "initial-state_shifts_in_r²SCAN_of_the_cell's_104_O": {"mean_change_from_the_perfect_film_of_the_11_within_4_Å_eV": 0.16, "greatest_eV": {"here": 0.85, "at_the_same_sites_in_the_perfect_film": 0.78}, "number_over_+0.8_eV": {"here": 1, "at_the_same_sites_in_the_perfect_film": 0}}, "rough_addition_to_the_shifts_beside_the_defect_if_it_were_alone,_with_no_background_or_free_carriers,_as_a_point_charge_in_the_film's_calculated_static_permittivity_eV": 0.35, "mean_seconds_for_one_hole_on_16_vCPUs,_with_the_last_two_starting_from_r²SCAN's_orbitals": {"the start in PBEsol": 697, "r²SCAN": 777, "LAK": 870, "HSE06": 3733}, "run_times": ["r²SCAN ground state, with core levels and field gradients, in VASP, 2 runs (176 to 177 atoms): 736 to 953 s each on 16 vCPUs (AMD EPYC, Intel Xeon).", "single points with a core hole in r²SCAN, then LAK, then HSE06, in VASP, 2 runs (176 atoms): 5,727 to 6,431 s each on 16 vCPUs (AMD EPYC).", "LAK ground state, with core levels and field gradients, in VASP (176 atoms): 728 s on 16 vCPUs (Intel Xeon).", "HSE06 ground state, with core levels and field gradients, in VASP (176 atoms): 3,321 s on 16 vCPUs (Intel Xeon)."]}